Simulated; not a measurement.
{"series": "XPS lines: the dangling bonds of one stack, in a stack of SiO₂ on the polar faces of 4H-SiC (model 2)", "what_changes": "its site. The atom with the hole differs too, as each member says", "about": "These values are gathered from the members' own records, and the series may have further members that aren't given here. A pair of members is compared in the methods that have both. The methods disagree on it if two put it in opposite orders, each by more than any stated margin, and it's otherwise too close to tell if one is within that margin. Signs are counted likewise. A percentage is null where the mean size is within the margin. Agreement between methods doesn't show that they're right.", "quantities": [{"quantity": "the change that the defect makes in an atom's C 1s binding energy, in eV, with the defect in charge 0", "methods_and_checks": ["XPS binding energies by ΔSCF in VASP 6.6.1, with plane waves to 420 eV and PAW potentials, in the screened hybrid HSE06, the meta-GGA r²SCAN and the GGA PBEsol, each self-consistent. A binding energy is the total energy with one core electron taken from one atom, less the ground state's, with the atoms held. The valence electrons relax about the hole. The hole is spherical and has no spin, and the other core electrons are frozen, so there are no multiplets, spin–orbit splittings, satellites or widths. The structures were relaxed beforehand in our DFT code's HSE06. The runs have the one k-point (¼, ¼, ¼). The electron leaves the cell, and the hole's periodic images are removed by this study's own solution of Komsa and Pasquarello's model, with the layers' calculated optical permittivities. That leaves a lone hole at its nearest interface, with the thick layer on each side going on for ever, and with any layer of under 8.5 Å between them as it is. No layer has free carriers. The defect has the lowest form that a search found near its site, from starts that were built by rule or proposed by learned potentials. It's named as it was built, and its bonds show what it became. Only a few of the added and near atoms have a hole. Most near ones were picked for a bond to an added atom or for the largest change of their potential in our DFT code, so they aren't typical. Each charge has the spin that a search for lower electronic states found in our DFT code, and keeps it with the hole. Of the charges that stayed at the defect, those given are up to three that HSE06 has lowest as the Fermi level crosses the gap of 4H-SiC, with the one at its top, and the neutral one of a bare O vacancy. None under −4 was tried, and those over +4 only for some impurities and added protons. The defect's own images are removed by that model too, with static permittivities, and its cell is lined up with the clean stack at the far atoms. Each binding energy is calculated as a difference from the same line in a gas, and put on an absolute scale by the measured C 1s at 290.91 eV in CH₄ (as given in Huang, J. Chem. Theory Comput., 20, 7990, 2024). A shift uses no measured value. The valence edge of 4H-SiC is its bulk's, at the layer's middle in the clean stack, in each functional's own bands, and a crystal's includes spin–orbit coupling. Its distance from this cell's last filled level is our DFT code's, with r²SCAN's for PBEsol. A measurement from the Fermi level is higher by that level's height over the edge. Against measurements, this study's HSE06 values (r²SCAN's at metals) were off on average by 0.32 eV (28.4%) in 55 shifts of atoms at interfaces or defects (with the right sign in 50 of the 51 of 0.3 eV or more), 0.33 eV (12.1%) in 16 shifts between layers (with the right sign in 16 of the 16 of 0.3 eV or more) and 0.42 eV (42% of a typical shift of 1 eV) in 38 lines counted from another element's or from a metal's Fermi level. Our marks are 25% with nine right signs in ten for each of the first two groups, and 0.5 eV for the third. By those, the first misses. Without GeO₂'s values, whose miss led us to change Ge's PAW file, the first group was 0.29 eV (26.6%) off, and the first misses. 49 more measured values have no calculated one. A measured peak's assignment to a bonding is itself often inferred, and some were measured on another shell, as Ga's and Ge's 3d. As a test of the frozen core, HSE06's shifts between gas molecules were set against all-electron ΔSCF in PySCF: C 1s was, on average over 6 shifts, 0.09 eV (2%) off, mostly too large. Each value is one atom's, in one small model, and atoms of one bonding differ by a few tenths of an eV in a glass. The core is frozen but for the hole."], "members": [{"member": "a dangling bond on C, backed by three Si (a C adatom over a second-layer C) (built at H182), 0.4 Å into the amorphous SiO₂ from interface 1: C162, 2.2 Å from the defect's centre, with bonds to four Si", "HSE06": 0.26, "r²SCAN": 0.27, "PBEsol": 0.31}, {"member": "a dangling bond on C, backed by three Si (a C adatom over a second-layer C) (built at H182), 0.4 Å into the amorphous SiO₂ from interface 1: C181, 0.0 Å from the defect's centre, with bonds to three Si", "HSE06": 0.14, "r²SCAN": 0.06}, {"member": "a dangling bond on Si, backed by three C (built at H183), 0.8 Å into the 4H-SiC from interface 1: C151, 1.9 Å from the defect's centre, with bonds to four Si", "HSE06": 0.06, "r²SCAN": 0.06, "PBEsol": 0.07}], "agreement": {"margin": 0.1, "all methods": {"on_each_member's_sign": {"agree": 1, "disagree": 0, "too_close_to_tell": 2}, "on_each_pair's_order": {"agree": 2, "disagree": 0, "too_close_to_tell": 1}}, "r²SCAN against HSE06": {"on_each_member's_sign": {"agree": 1, "disagree": 0, "too_close_to_tell": 2}, "on_each_pair's_order": {"agree": 2, "disagree": 0, "too_close_to_tell": 1}, "mean_difference": -0.0233, "mean_absolute_difference_as_percent_of_the_mean_size": 19.6, "mean_absolute_difference_in_changes_between_members_as_percent_of_their_mean_size": 45.0}, "PBEsol against HSE06": {"on_each_member's_sign": {"agree": 1, "disagree": 0, "too_close_to_tell": 1}, "on_each_pair's_order": {"agree": 1, "disagree": 0}, "mean_difference": 0.03, "mean_absolute_difference_as_percent_of_the_mean_size": 18.8, "mean_absolute_difference_in_changes_between_members_as_percent_of_their_mean_size": 20.0}}}, {"quantity": "the change that the defect makes in an atom's C 1s binding energy, in eV, with the defect in charge +1", "methods_and_checks": ["XPS binding energies by ΔSCF in VASP 6.6.1, with plane waves to 420 eV and PAW potentials, in the screened hybrid HSE06, the meta-GGA r²SCAN and the GGA PBEsol, each self-consistent. A binding energy is the total energy with one core electron taken from one atom, less the ground state's, with the atoms held. The valence electrons relax about the hole. The hole is spherical and has no spin, and the other core electrons are frozen, so there are no multiplets, spin–orbit splittings, satellites or widths. The structures were relaxed beforehand in our DFT code's HSE06. The runs have the one k-point (¼, ¼, ¼). The electron leaves the cell, and the hole's periodic images are removed by this study's own solution of Komsa and Pasquarello's model, with the layers' calculated optical permittivities. That leaves a lone hole at its nearest interface, with the thick layer on each side going on for ever, and with any layer of under 8.5 Å between them as it is. No layer has free carriers. The defect has the lowest form that a search found near its site, from starts that were built by rule or proposed by learned potentials. It's named as it was built, and its bonds show what it became. Only a few of the added and near atoms have a hole. Most near ones were picked for a bond to an added atom or for the largest change of their potential in our DFT code, so they aren't typical. Each charge has the spin that a search for lower electronic states found in our DFT code, and keeps it with the hole. Of the charges that stayed at the defect, those given are up to three that HSE06 has lowest as the Fermi level crosses the gap of 4H-SiC, with the one at its top, and the neutral one of a bare O vacancy. None under −4 was tried, and those over +4 only for some impurities and added protons. The defect's own images are removed by that model too, with static permittivities, and its cell is lined up with the clean stack at the far atoms. Each binding energy is calculated as a difference from the same line in a gas, and put on an absolute scale by the measured C 1s at 290.91 eV in CH₄ (as given in Huang, J. Chem. Theory Comput., 20, 7990, 2024). A shift uses no measured value. The valence edge of 4H-SiC is its bulk's, at the layer's middle in the clean stack, in each functional's own bands, and a crystal's includes spin–orbit coupling. Its distance from this cell's last filled level is our DFT code's, with r²SCAN's for PBEsol. A measurement from the Fermi level is higher by that level's height over the edge. Against measurements, this study's HSE06 values (r²SCAN's at metals) were off on average by 0.32 eV (28.4%) in 55 shifts of atoms at interfaces or defects (with the right sign in 50 of the 51 of 0.3 eV or more), 0.33 eV (12.1%) in 16 shifts between layers (with the right sign in 16 of the 16 of 0.3 eV or more) and 0.42 eV (42% of a typical shift of 1 eV) in 38 lines counted from another element's or from a metal's Fermi level. Our marks are 25% with nine right signs in ten for each of the first two groups, and 0.5 eV for the third. By those, the first misses. Without GeO₂'s values, whose miss led us to change Ge's PAW file, the first group was 0.29 eV (26.6%) off, and the first misses. 49 more measured values have no calculated one. A measured peak's assignment to a bonding is itself often inferred, and some were measured on another shell, as Ga's and Ge's 3d. As a test of the frozen core, HSE06's shifts between gas molecules were set against all-electron ΔSCF in PySCF: C 1s was, on average over 6 shifts, 0.09 eV (2%) off, mostly too large. Each value is one atom's, in one small model, and atoms of one bonding differ by a few tenths of an eV in a glass. The core is frozen but for the hole."], "members": [{"member": "a dangling bond on C, backed by three Si (a C adatom over a second-layer C) (built at H182), at interface 1: C162, 1.7 Å from the defect's centre, with bonds to four Si and one C", "HSE06": 2.2, "r²SCAN": 2.23, "PBEsol": 2.14}, {"member": "a dangling bond on C, backed by three Si (a C adatom over a second-layer C) (built at H182), at interface 1: C181, 0.0 Å from the defect's centre, with bonds to three Si and one C", "HSE06": 1.83, "r²SCAN": 1.76, "PBEsol": 1.7}, {"member": "a dangling bond on Si, backed by three C (built at H183), 1.1 Å into the 4H-SiC from interface 1: C151, 1.8 Å from the defect's centre, with bonds to four Si", "HSE06": 0.99, "r²SCAN": 0.96, "PBEsol": 0.89}], "agreement": {"margin": 0.1, "all methods": {"on_each_member's_sign": {"agree": 3, "disagree": 0}, "on_each_pair's_order": {"agree": 3, "disagree": 0}}, "r²SCAN against HSE06": {"on_each_member's_sign": {"agree": 3, "disagree": 0}, "on_each_pair's_order": {"agree": 3, "disagree": 0}, "mean_difference": -0.0233, "mean_absolute_difference_as_percent_of_the_mean_size": 2.6, "mean_absolute_difference_in_changes_between_members_as_percent_of_their_mean_size": 8.3}, "PBEsol against HSE06": {"on_each_member's_sign": {"agree": 3, "disagree": 0}, "on_each_pair's_order": {"agree": 3, "disagree": 0}, "mean_difference": -0.0967, "mean_absolute_difference_as_percent_of_the_mean_size": 5.8, "mean_absolute_difference_in_changes_between_members_as_percent_of_their_mean_size": 5.8}}}, {"quantity": "the change that the defect makes in an atom's C 1s binding energy, in eV, with the defect in charge −1", "methods_and_checks": ["XPS binding energies by ΔSCF in VASP 6.6.1, with plane waves to 420 eV and PAW potentials, in the screened hybrid HSE06, the meta-GGA r²SCAN and the GGA PBEsol, each self-consistent. A binding energy is the total energy with one core electron taken from one atom, less the ground state's, with the atoms held. The valence electrons relax about the hole. The hole is spherical and has no spin, and the other core electrons are frozen, so there are no multiplets, spin–orbit splittings, satellites or widths. The structures were relaxed beforehand in our DFT code's HSE06. The runs have the one k-point (¼, ¼, ¼). The electron leaves the cell, and the hole's periodic images are removed by this study's own solution of Komsa and Pasquarello's model, with the layers' calculated optical permittivities. That leaves a lone hole at its nearest interface, with the thick layer on each side going on for ever, and with any layer of under 8.5 Å between them as it is. No layer has free carriers. The defect has the lowest form that a search found near its site, from starts that were built by rule or proposed by learned potentials. It's named as it was built, and its bonds show what it became. Only a few of the added and near atoms have a hole. Most near ones were picked for a bond to an added atom or for the largest change of their potential in our DFT code, so they aren't typical. Each charge has the spin that a search for lower electronic states found in our DFT code, and keeps it with the hole. Of the charges that stayed at the defect, those given are up to three that HSE06 has lowest as the Fermi level crosses the gap of 4H-SiC, with the one at its top, and the neutral one of a bare O vacancy. None under −4 was tried, and those over +4 only for some impurities and added protons. The defect's own images are removed by that model too, with static permittivities, and its cell is lined up with the clean stack at the far atoms. Each binding energy is calculated as a difference from the same line in a gas, and put on an absolute scale by the measured C 1s at 290.91 eV in CH₄ (as given in Huang, J. Chem. Theory Comput., 20, 7990, 2024). A shift uses no measured value. The valence edge of 4H-SiC is its bulk's, at the layer's middle in the clean stack, in each functional's own bands, and a crystal's includes spin–orbit coupling. Its distance from this cell's last filled level is our DFT code's, with r²SCAN's for PBEsol. A measurement from the Fermi level is higher by that level's height over the edge. Against measurements, this study's HSE06 values (r²SCAN's at metals) were off on average by 0.32 eV (28.4%) in 55 shifts of atoms at interfaces or defects (with the right sign in 50 of the 51 of 0.3 eV or more), 0.33 eV (12.1%) in 16 shifts between layers (with the right sign in 16 of the 16 of 0.3 eV or more) and 0.42 eV (42% of a typical shift of 1 eV) in 38 lines counted from another element's or from a metal's Fermi level. Our marks are 25% with nine right signs in ten for each of the first two groups, and 0.5 eV for the third. By those, the first misses. Without GeO₂'s values, whose miss led us to change Ge's PAW file, the first group was 0.29 eV (26.6%) off, and the first misses. 49 more measured values have no calculated one. A measured peak's assignment to a bonding is itself often inferred, and some were measured on another shell, as Ga's and Ge's 3d. As a test of the frozen core, HSE06's shifts between gas molecules were set against all-electron ΔSCF in PySCF: C 1s was, on average over 6 shifts, 0.09 eV (2%) off, mostly too large. Each value is one atom's, in one small model, and atoms of one bonding differ by a few tenths of an eV in a glass. The core is frozen but for the hole."], "members": [{"member": "a dangling bond on C, backed by three Si (built at H184), 0.8 Å into the 4H-SiC from interface 2: C11, 0.0 Å from the defect's centre, with bonds to three Si", "HSE06": -2.45, "r²SCAN": -2.43, "PBEsol": -2.23}, {"member": "a dangling bond on C, backed by three Si (built at H185), 0.8 Å into the 4H-SiC from interface 2: C2, 0.0 Å from the defect's centre, with bonds to three Si", "HSE06": -2.3, "r²SCAN": -2.29, "PBEsol": -2.08}, {"member": "a dangling bond on Si, backed by three C (built at H183), 0.5 Å into the 4H-SiC from interface 1: C151, 2.0 Å from the defect's centre, with bonds to four Si", "HSE06": -0.87, "r²SCAN": -0.84, "PBEsol": -0.75}], "agreement": {"margin": 0.1, "all methods": {"on_each_member's_sign": {"agree": 3, "disagree": 0}, "on_each_pair's_order": {"agree": 3, "disagree": 0}}, "r²SCAN against HSE06": {"on_each_member's_sign": {"agree": 3, "disagree": 0}, "on_each_pair's_order": {"agree": 3, "disagree": 0}, "mean_difference": 0.02, "mean_absolute_difference_as_percent_of_the_mean_size": 1.1, "mean_absolute_difference_in_changes_between_members_as_percent_of_their_mean_size": 1.3}, "PBEsol against HSE06": {"on_each_member's_sign": {"agree": 3, "disagree": 0}, "on_each_pair's_order": {"agree": 3, "disagree": 0}, "mean_difference": 0.187, "mean_absolute_difference_as_percent_of_the_mean_size": 10.0, "mean_absolute_difference_in_changes_between_members_as_percent_of_their_mean_size": 6.3}}}, {"quantity": "the change that the defect makes in an atom's Si 2p binding energy, in eV, with the defect in charge −1", "methods_and_checks": ["XPS binding energies by ΔSCF in VASP 6.6.1, with plane waves to 420 eV and PAW potentials, in the screened hybrid HSE06, the meta-GGA r²SCAN and the GGA PBEsol, each self-consistent. A binding energy is the total energy with one core electron taken from one atom, less the ground state's, with the atoms held. The valence electrons relax about the hole. The hole is spherical and has no spin, and the other core electrons are frozen, so there are no multiplets, spin–orbit splittings, satellites or widths. The structures were relaxed beforehand in our DFT code's HSE06. The runs have the one k-point (¼, ¼, ¼). The electron leaves the cell, and the hole's periodic images are removed by this study's own solution of Komsa and Pasquarello's model, with the layers' calculated optical permittivities. That leaves a lone hole at its nearest interface, with the thick layer on each side going on for ever, and with any layer of under 8.5 Å between them as it is. No layer has free carriers. The defect has the lowest form that a search found near its site, from starts that were built by rule or proposed by learned potentials. It's named as it was built, and its bonds show what it became. Only a few of the added and near atoms have a hole. Most near ones were picked for a bond to an added atom or for the largest change of their potential in our DFT code, so they aren't typical. Each charge has the spin that a search for lower electronic states found in our DFT code, and keeps it with the hole. Of the charges that stayed at the defect, those given are up to three that HSE06 has lowest as the Fermi level crosses the gap of 4H-SiC, with the one at its top, and the neutral one of a bare O vacancy. None under −4 was tried, and those over +4 only for some impurities and added protons. The defect's own images are removed by that model too, with static permittivities, and its cell is lined up with the clean stack at the far atoms. Each binding energy is calculated as a difference from the same line in a gas, and put on an absolute scale by the measured Si 2p at 107.3 eV in SiH₄ (as given in Ozaki, arXiv:1607.05544, 2016). A shift uses no measured value. The valence edge of 4H-SiC is its bulk's, at the layer's middle in the clean stack, in each functional's own bands, and a crystal's includes spin–orbit coupling. Its distance from this cell's last filled level is our DFT code's, with r²SCAN's for PBEsol. A measurement from the Fermi level is higher by that level's height over the edge. Against measurements, this study's HSE06 values (r²SCAN's at metals) were off on average by 0.32 eV (28.4%) in 55 shifts of atoms at interfaces or defects (with the right sign in 50 of the 51 of 0.3 eV or more), 0.33 eV (12.1%) in 16 shifts between layers (with the right sign in 16 of the 16 of 0.3 eV or more) and 0.42 eV (42% of a typical shift of 1 eV) in 38 lines counted from another element's or from a metal's Fermi level. Our marks are 25% with nine right signs in ten for each of the first two groups, and 0.5 eV for the third. By those, the first misses. Without GeO₂'s values, whose miss led us to change Ge's PAW file, the first group was 0.29 eV (26.6%) off, and the first misses. 49 more measured values have no calculated one. A measured peak's assignment to a bonding is itself often inferred, and some were measured on another shell, as Ga's and Ge's 3d. Of the shifts in the first two groups, Si's 36 were 0.20 eV (10.8%) off. As a test of the frozen core, HSE06's shifts between gas molecules were set against all-electron ΔSCF in PySCF: Si 2p was, on average over 5 shifts, 0.26 eV (12%) too large. Each value is one atom's, in one small model, and atoms of one bonding differ by a few tenths of an eV in a glass. The core is frozen but for the hole."], "members": [{"member": "a dangling bond on C, backed by three Si (built at H184), 0.8 Å into the 4H-SiC from interface 2: Si24, 1.8 Å from the defect's centre, with bonds to four C", "HSE06": -1.01, "r²SCAN": -1.0, "PBEsol": -0.93}, {"member": "a dangling bond on C, backed by three Si (built at H185), 0.8 Å into the 4H-SiC from interface 2: Si28, 1.8 Å from the defect's centre, with bonds to four C", "HSE06": -0.95, "r²SCAN": -0.94, "PBEsol": -0.87}, {"member": "a dangling bond on Si, backed by three C (built at H183), 0.5 Å into the 4H-SiC from interface 1: Si166, 0.0 Å from the defect's centre, with bonds to three C", "HSE06": -2.02, "r²SCAN": -2.03, "PBEsol": -1.74}], "agreement": {"margin": 0.1, "all methods": {"on_each_member's_sign": {"agree": 3, "disagree": 0}, "on_each_pair's_order": {"agree": 2, "disagree": 0, "too_close_to_tell": 1}}, "r²SCAN against HSE06": {"on_each_member's_sign": {"agree": 3, "disagree": 0}, "on_each_pair's_order": {"agree": 2, "disagree": 0, "too_close_to_tell": 1}, "mean_difference": 0.00333, "mean_absolute_difference_as_percent_of_the_mean_size": 0.8, "mean_absolute_difference_in_changes_between_members_as_percent_of_their_mean_size": 1.9}, "PBEsol against HSE06": {"on_each_member's_sign": {"agree": 3, "disagree": 0}, "on_each_pair's_order": {"agree": 2, "disagree": 0, "too_close_to_tell": 1}, "mean_difference": 0.147, "mean_absolute_difference_as_percent_of_the_mean_size": 11.1, "mean_absolute_difference_in_changes_between_members_as_percent_of_their_mean_size": 18.7}}}, {"quantity": "the change that the defect makes in an atom's Si 2p binding energy, in eV, with the defect in charge 0", "methods_and_checks": ["XPS binding energies by ΔSCF in VASP 6.6.1, with plane waves to 420 eV and PAW potentials, in the screened hybrid HSE06, the meta-GGA r²SCAN and the GGA PBEsol, each self-consistent. A binding energy is the total energy with one core electron taken from one atom, less the ground state's, with the atoms held. The valence electrons relax about the hole. The hole is spherical and has no spin, and the other core electrons are frozen, so there are no multiplets, spin–orbit splittings, satellites or widths. The structures were relaxed beforehand in our DFT code's HSE06. The runs have the one k-point (¼, ¼, ¼). The electron leaves the cell, and the hole's periodic images are removed by this study's own solution of Komsa and Pasquarello's model, with the layers' calculated optical permittivities. That leaves a lone hole at its nearest interface, with the thick layer on each side going on for ever, and with any layer of under 8.5 Å between them as it is. No layer has free carriers. The defect has the lowest form that a search found near its site, from starts that were built by rule or proposed by learned potentials. It's named as it was built, and its bonds show what it became. Only a few of the added and near atoms have a hole. Most near ones were picked for a bond to an added atom or for the largest change of their potential in our DFT code, so they aren't typical. Each charge has the spin that a search for lower electronic states found in our DFT code, and keeps it with the hole. Of the charges that stayed at the defect, those given are up to three that HSE06 has lowest as the Fermi level crosses the gap of 4H-SiC, with the one at its top, and the neutral one of a bare O vacancy. None under −4 was tried, and those over +4 only for some impurities and added protons. The defect's own images are removed by that model too, with static permittivities, and its cell is lined up with the clean stack at the far atoms. Each binding energy is calculated as a difference from the same line in a gas, and put on an absolute scale by the measured Si 2p at 107.3 eV in SiH₄ (as given in Ozaki, arXiv:1607.05544, 2016). A shift uses no measured value. The valence edge of 4H-SiC is its bulk's, at the layer's middle in the clean stack, in each functional's own bands, and a crystal's includes spin–orbit coupling. Its distance from this cell's last filled level is our DFT code's, with r²SCAN's for PBEsol. A measurement from the Fermi level is higher by that level's height over the edge. Against measurements, this study's HSE06 values (r²SCAN's at metals) were off on average by 0.32 eV (28.4%) in 55 shifts of atoms at interfaces or defects (with the right sign in 50 of the 51 of 0.3 eV or more), 0.33 eV (12.1%) in 16 shifts between layers (with the right sign in 16 of the 16 of 0.3 eV or more) and 0.42 eV (42% of a typical shift of 1 eV) in 38 lines counted from another element's or from a metal's Fermi level. Our marks are 25% with nine right signs in ten for each of the first two groups, and 0.5 eV for the third. By those, the first misses. Without GeO₂'s values, whose miss led us to change Ge's PAW file, the first group was 0.29 eV (26.6%) off, and the first misses. 49 more measured values have no calculated one. A measured peak's assignment to a bonding is itself often inferred, and some were measured on another shell, as Ga's and Ge's 3d. Of the shifts in the first two groups, Si's 36 were 0.20 eV (10.8%) off. As a test of the frozen core, HSE06's shifts between gas molecules were set against all-electron ΔSCF in PySCF: Si 2p was, on average over 5 shifts, 0.26 eV (12%) too large. Each value is one atom's, in one small model, and atoms of one bonding differ by a few tenths of an eV in a glass. The core is frozen but for the hole."], "members": [{"member": "a dangling bond on C, backed by three Si (built at H184), 0.9 Å into the 4H-SiC from interface 2: Si24, 1.8 Å from the defect's centre, with bonds to four C", "HSE06": -0.01, "r²SCAN": -0.03}, {"member": "a dangling bond on C, backed by three Si (built at H185), 1.0 Å into the 4H-SiC from interface 2: Si28, 1.8 Å from the defect's centre, with bonds to four C", "HSE06": -0.04, "r²SCAN": -0.07}, {"member": "a dangling bond on Si, backed by three C (built at H183), 0.8 Å into the 4H-SiC from interface 1: Si166, 0.0 Å from the defect's centre, with bonds to three C", "HSE06": 0.04, "r²SCAN": -0.02}], "agreement": {"margin": 0.1, "r²SCAN against HSE06": {"on_each_member's_sign": {"agree": 0, "disagree": 0, "too_close_to_tell": 3}, "on_each_pair's_order": {"agree": 0, "disagree": 0, "too_close_to_tell": 3}, "mean_difference": -0.0367, "mean_absolute_difference_as_percent_of_the_mean_size": null, "mean_absolute_difference_in_changes_between_members_as_percent_of_their_mean_size": null}}}]}